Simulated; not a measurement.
{"formula": "PtBi2", "space_group": "Pa-3", "property": "Seebeck coefficient against doping and temperature", "of": {"carriers": "electrons"}, "method": {"name": "Boltzmann equation at a constant relaxation time, on r²SCAN's bands with spin–orbit coupling and without rVV10", "program": "The DFT code and BoltzTraP2 26.3.1", "known_error": "In our tests on six undoped semimetals at 300 K, it had the wrong sign in four, and missed the measured coefficients by 9 to 177 μV/K. In later tests with the DFT code on ScAs and WSi₂, whose bands overlap by over 1 eV, it had the right signs, and missed their small coefficients by up to 7 μV/K. Our only test on a doped crystal whose bands overlap by over 0.1 eV in r²SCAN was Cu₃SbSe₄, which is really a semiconductor, and there it missed measured coefficients by up to 340 μV/K."}, "notes": ["BoltzTraP2 interpolated the bands from 568 k-points that symmetry leaves distinct, and misses further points near the edges by about 2 meV.", "Each mass is that of one parabolic band with as many electrons and the same conductivity or Seebeck coefficient. Those are of the electrons alone, and count the undoped crystal's own among them.", "While one sign of carrier conducts, the coefficient depends on how the relaxation time changes with energy, and not on its length. The second set of values has scattering in proportion to the density of states, which in doped crystals missed measurements by more, nearly always falling short, and sometimes had the wrong sign. Among undoped semimetals it had the measured sign in CoSi, NbP, NbAs, TaAs and ScAs, but on r²SCAN's bands not in Fe₂VAl.", "Doping only moves the Fermi level in the static crystal's bands, which is crude at 10²¹ per cm³. Phonon drag and polarons are left out, and whether the crystal can be so doped or so heated isn't calculated.", "The remaining notes are on the crystal's structure and ground state.", "A real form can lie above another if it is made at high pressure or temperature. DFT can also misrank two forms, as r²SCAN puts rutile above anatase, and hcp Co above bcc."], "caution": "Some of these results are doubtful; see the notes after them.", "values": {"net_doping_per_cm3": [1e+18, 1e+19, 1e+20, 1e+21], "seebeck_coefficient_microvolt_per_K": {"300 K": [9, 8, 6, -16], "600 K": [12, 11, 8, -28], "900 K": [3, 3, -1, -34]}, "seebeck_coefficient_with_scattering_by_density_of_states_microvolt_per_K": {"300 K": [-9, -9, -8, -2], "600 K": [-20, -20, -18, -7], "900 K": [-25, -25, -24, -12]}, "conductivity_over_relaxation_time_1e18_per_ohm_m_s": {"300 K": [91, 91, 90, 99], "600 K": [97, 97, 96, 110], "900 K": [110, 110, 100, 110]}, "undoped_seebeck_coefficient_microvolt_per_K": {"300 K": 9, "600 K": 12, "900 K": 3}, "undoped_seebeck_coefficient_with_scattering_by_density_of_states_microvolt_per_K": {"300 K": -9, "600 K": -20, "900 K": -25}, "undoped_conductivity_over_relaxation_time_1e18_per_ohm_m_s": {"300 K": 91, "600 K": 97, "900 K": 110}, "undoped_carriers_of_each_sign_per_cm3": {"300 K": 3.6e+20, "600 K": 4.5e+20, "900 K": 5.9e+20}, "fermi_level_above_the_conduction_band_bottom_eV": {"300 K": [0.26, 0.26, 0.27, 0.41], "600 K": [0.27, 0.27, 0.28, 0.41], "900 K": [0.28, 0.28, 0.29, 0.4]}, "conductivity_mass_in_electron_masses": {"300 K": [0.28, 0.28, 0.29, 0.33], "600 K": [0.3, 0.3, 0.3, 0.34], "900 K": [0.32, 0.32, 0.33, 0.37]}, "seebeck_mass_in_electron_masses": {"300 K": [0.93, 0.93, 0.96, 1.1], "600 K": [0.99, 0.99, 1.0, 1.1], "900 K": [1.1, 1.1, 1.1, 1.2]}, "highest_power_factor_over_relaxation_time_1e10_W_per_m_K2_s": {"300 K": 2.6, "600 K": 8.3, "900 K": 13}, "doping_at_that_power_factor_per_cm3": {"300 K": 1e+21, "600 K": 1e+21, "900 K": 1e+21}, "seebeck_coefficient_at_that_power_factor_microvolt_per_K": {"300 K": -16, "600 K": -28, "900 K": -34}, "overlap_of_these_bands_eV": 0.47}, "structure": {"cell": {"a": 6.734}, "sites": [["Pt", "4a", 0, 0, 0], ["Bi", "8c", 0.3709, 0.3709, 0.3709]], "relaxed_in": "r²SCAN+rVV10", "starting_structure": "a measured one from the Crystallography Open Database"}, "ground_state": {"method": "r²SCAN+rVV10", "program": "dft", "energy_above_hull_meV_per_atom": 7, "magnetic_order": "none"}, "notes_on_the_results": {"notes": ["The undoped crystal's own electrons and holes change the coefficient by 10 μV/K or more up to 10²¹ per cm³ at 300 K, up to 10²¹ at 600 K and up to 10²¹ at 900 K, and the second set's often at heavier doping and lower temperature too. Those values, of which some even have their sign reversed, hang on the overlap, and on giving electrons and holes the same relaxation time. HSE06 gives these bands no gap.", "The bands have an overlap of 0.47 eV, against an overlap of 0.65 eV without spin–orbit coupling. A narrow gap or an overlap can change much with the method, and these results with it.", "Within 0.3 eV of their bottom, the conduction bands have minima at R (one valley), at a point near k = (0.38, 0.38, 0.38) (8 valleys, 0.04 eV higher), at Γ (one valley, 0.15 eV higher) and at R (one valley, shared by 3 bands, 0.25 eV higher). Here k is in the reciprocal axes of the conventional cell. Valleys with a barrier of under 15 meV between them count as one.", "If the real crystal has a gap, even HSE06 may leave it too narrow or closed, since the structure was relaxed without one, which can move the bonds that set it.", "The undoped values hang on the overlap, and the coefficient above all on the assumption that electrons and holes have the same relaxation time. At 300, 600 and 900 K the two sets disagree even in its sign, so the bands alone don't settle it.", "The highest power factor is sought among the dopings of 10¹⁷ to 10²¹ per cm³ that give the coefficient the carriers' own sign, and leave the Fermi level within 0.5 eV of the overlap. At 300, 600 and 900 K it is still rising at one of those limits. At 300, 600 and 900 K its coefficient is under 100 μV/K in size, so the carriers' own conduction of heat would leave a poor thermoelectric.", "The remaining notes are on the crystal's structure and ground state.", "The crystal lies 7 meV per atom above another structure of this formula, one from the Materials Project in space group Pbca.", "Spin–orbit coupling takes the ground state's density of states at the Fermi level from 0.27 to 0.20 per eV per atom."]}, "run_times": {"this_property": ["r²SCAN single point, 2 runs (12 atoms): 7 s (32 k-points) and 18 s (432 k-points) on 4 vCPUs (AMD EPYC).", "r²SCAN single point with band energies, 2 runs (12 atoms, 128 k-points): 10 s (bands at 58 k-points) and 15 s (bands at 165 k-points) on 16 vCPUs (AMD EPYC).", "r²SCAN single point with band energies, 2 runs (12 atoms, 128 k-points, bands at 27 k-points): 17 to 20 s each on 4 vCPUs (AMD EPYC).", "r²SCAN+SOC single point with band energies, 6 runs (12 atoms, 250 k-points): from 29 s (bands at 15 k-points) to 98 s (bands at 126 k-points) on 16 vCPUs, summing to 6.1 min.", "BoltzTraP2, band interpolation and Boltzmann transport (12 atoms, 12 bands, 568 irreducible k-points): 12 s on 4 vCPUs (AMD EPYC).", "BoltzTraP2, band interpolation and search for valleys (12 atoms, 12 bands, 568 irreducible k-points): 11 s on 4 vCPUs (AMD EPYC).", "Together these used 1.8 vCPU-hours."]}}